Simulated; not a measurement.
{"material": "amorphous Sn₆₂Zn₃₈ oxide", "nominal_atomic_percent": {"O": 61.83, "Sn": 23.66, "Zn": 14.5}, "how_its_cells_were_made": "The learned potential PET-MAD-S 1.6 cooled 6 melts of about 101 atoms (starting temperature 3200 to 3600 K) at 71 to 230 K/ps, with its pressure corrected to DFT's, to 45% of their starting temperature, and then to 300 K in a few ps. VASP, in r²SCAN+rVV10 without spin, then relaxed each glass's atoms and volume at 0 K. Springs kept the hot anions from pairing. So fast a quench leaves more disorder than a real glass has, and the composition may really crystallise or unmix.", "cell": "Number 6 of 6. One cell's values scatter about the glass's.", "atoms_in_the_cell": {"O": 62, "Sn": 24, "Zn": 14}, "structure": {"method": "A learned potential's quench, last relaxed in r²SCAN+rVV10 by our DFT code.", "cubic_cell_side_angstrom": 10.783, "positions_angstrom": {"O": [[4.75, 1.1, 1.81], [8.26, 3.77, 10.03], [2.97, 4.62, 7.67], [7.89, 0.2, 5.92], [8.21, 9.12, 10.18], [8.41, 10.59, 3.1], [10.68, 9.85, 8.09], [5.95, 4.52, 1.19], [8.3, 7.94, 4.08], [5.59, 6.46, 3.28], [2.71, 1.93, 8.45], [1.28, 3.52, 5.52], [4.84, 10.08, 10.5], [6.64, 6.62, 10.08], [10.5, 9.68, 0.63], [4.16, 7.54, 8.65], [4.72, 0.01, 7.11], [7.08, 2.51, 3.19], [7.99, 5.89, 7.94], [0.04, 5.4, 4.04], [2.46, 0.14, 0.67], [7.49, 0.83, 0.67], [10.74, 5.81, 7.06], [4.26, 2.2, 5.49], [0.15, 8.51, 5.32], [0.31, 1.22, 9.64], [9.57, 5.75, 0.09], [2.89, 2.7, 0.2], [3.3, 8.15, 0.78], [1.64, 7.64, 7.85], [5.73, 4.38, 8.21], [3.06, 5.58, 5.22], [9.7, 2.66, 4.6], [1.94, 2.23, 3.26], [6.94, 2.44, 6.86], [5.56, 0.39, 4.15], [4.27, 3.61, 3.07], [3.08, 10.46, 3.4], [9.76, 7.36, 9.06], [10.76, 7.43, 2.22], [1.09, 7.25, 10.65], [8.2, 7.19, 1.58], [8.36, 5.37, 5.28], [8.24, 4.79, 2.56], [0.22, 10.7, 3.86], [5.81, 9.44, 2.2], [10.67, 1.49, 6.77], [0.39, 3.99, 9.48], [5.77, 4.57, 5.28], [3.44, 5.25, 10.3], [9.11, 3.64, 7.3], [2.64, 7.84, 3.43], [5.52, 1.53, 9.44], [1.92, 0.29, 5.93], [2.72, 10.06, 8.82], [10.26, 2.03, 1.51], [3.33, 8.53, 5.76], [6.39, 9.23, 8.36], [8.31, 0.89, 8.94], [2.28, 5.14, 2.1], [5.67, 7.51, 6.04], [8.57, 8.31, 6.92]], "Sn": [[9.71, 5.18, 8.86], [10.56, 8.05, 7.24], [2.36, 3.81, 9.34], [3.66, 0.92, 9.98], [1.89, 6.99, 1.74], [9.33, 6.42, 3.26], [0.71, 1.65, 4.85], [8.75, 1.52, 7.12], [4.69, 8.87, 7.27], [3.96, 9.9, 1.61], [3.89, 1.64, 3.58], [6.15, 4.33, 3.26], [7.64, 5.37, 0.57], [6.7, 0.58, 2.47], [1.82, 9.46, 4.64], [4.21, 7.05, 4.61], [7.7, 7.78, 8.74], [6.73, 10.65, 9.9], [5.9, 1.01, 5.96], [1.28, 0.54, 7.94], [10.2, 4.38, 5.65], [7.11, 4.49, 6.75], [9.86, 7.83, 0.36], [2.52, 8.2, 9.6]], "Zn": [[2.03, 6.04, 6.87], [9.82, 10.51, 9.77], [7.56, 7.23, 5.7], [9.1, 9.77, 4.71], [4.97, 5.83, 9.28], [9.87, 2.52, 10.4], [6.58, 3.05, 9.4], [9.96, 0.06, 2.04], [1.44, 1.71, 1.3], [6.81, 7.98, 2.68], [1.99, 4.43, 3.85], [3.96, 3.94, 6.19], [8.99, 2.83, 2.79], [3.85, 4.25, 1.2]]}}, "density": {"method": "The volume that VASP's r²SCAN+rVV10 gave after the learned potential's quench.", "known_error": "It was 4% from the measured density (root mean square) in 45 oxide glasses and dense films.", "g_per_cm3": 6.3}, "thermal_conductivity": {"method": "Calculated by the harmonic theory of Allen and Feldman, in r²SCAN+rVV10 without spin, by our plane-wave PAW DFT code. That relaxed the cell's atoms again at its volume, to 0.003 eV/Å, and found its force constants by perturbation theory, at 500 eV and Γ. They were interpolated to 4×4×4 wavevectors, with the long-ranged forces of the Born charges. A mode's diffusivity sums its couplings to the others by the heat flux, and we gave that sum's delta function a Gaussian's standard deviation of 1 meV, which is four spacings of the lower half of the modes. The modes have Bose–Einstein statistics, and the structure is frozen at every temperature. Anharmonicity, the long free paths of sound waves, any electrons' heat and a film's interfaces are left out.", "known_error": "It usually reads low, and it failed its check on films. For about 55 bulk oxide glasses at room temperature, it gave a median 0.8 of the measured value, and 0.65 to 1.1 for eight in ten. About a quarter of those were measured as diffusivities, which we multiplied by our own heat capacities. For 19 oxide and nitride films the median was 0.8 too, but that range was 0.5 to 1.6, and it predicted the changes between one laboratory's films no better than assuming none. In–Zn and In–Ga–Zn oxides read 0.45 to 0.75, and no oxide of Hf or Zr could be checked. Other temperatures are nearly unchecked, and the cold values can be much lower still, as Si₃N₄'s was at 100 K.", "at_300_k_w_per_m_k": 0.812, "along_x_y_and_z_at_300_k_w_per_m_k": [0.831, 0.801, 0.803], "by_temperature_w_per_m_k": {"100 K": 0.445, "150 K": 0.59, "200 K": 0.692, "250 K": 0.763, "300 K": 0.812, "400 K": 0.872, "500 K": 0.905, "600 K": 0.924}}, "dielectric_response": {"method": "Perturbation theory in r²SCAN+rVV10 by our DFT code, on a shifted 2×2×2 mesh, with the ions' part from the harmonic modes at Γ. One soft mode can dominate that part in a cell.", "known_error": "These weren't themselves checked against measurements. In 356 oxide cells both constants were a median 2% above those of a method in VASP, whose static constant erred by about 25% against measured oxides. That one was 1.6 to 1.8 times too high for five of nine films with much La or Zr, and only 0.4 to 0.6 of the four highest measured constants, those of Nb₂O₅, SrTa₂O₆, LaLuO₃ and a bismuth borate.", "electronic_dielectric_constant": 4.26, "static_dielectric_constant": 13.7, "mean_born_charges_e": {"O": -2.06, "Sn": 4.01, "Zn": 2.23}}, "notes_on_the_results": {"remarks": ["1 of the 6 melts showed Bragg peaks at first, and ended amorphous only when cooled again, faster."]}, "run_times": ["r²SCAN+rVV10 relaxation, perturbation theory with a field and Allen–Feldman sums in our DFT code (100 atoms): 659 s on 16 vCPUs (AMD EPYC)."]}